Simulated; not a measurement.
{"film": "amorphous In–Zn oxide (In:Zn = 2:1)", "defect": "an oxygen vacancy", "method": "Plane-wave PAW DFT in VASP 6.6.1, with the potentials In_d, Ga_d_GW, Zn, O and H, at 450 eV, in a periodic amorphous cell of about 72 metal atoms, made self-consistent at the one k-point (¼, ¼, ¼). Each run begins with a rough one in PBEsol, which in a charged cell gives a BRMIX warning, as it starts from neutral atoms. Every run is a single point at a structure that r²SCAN relaxed in our DFT code, in a cell that a learned potential had quenched. A defect's structure is a minimum from a search about one site. It needn't be the lowest there, nor its charge the stable one. The cell has one defect for about 100 O, and a uniform background cancels any charge. Its O are matched to the perfect film's by the least movement, which also names any vacant site, and a distance from the defect is from the nearest of that site and its H. r²SCAN and LAK are meta-GGAs, and HSE06 is a screened hybrid. A quadrupole coupling, as NMR sees it, is C_Q = eQV_zz/h, where V_zz is the largest principal value in size of the electric field gradient at the nucleus, with the atoms at rest and no spin. η is that tensor's asymmetry, from 0 to 1, and near 1 the sign of C_Q means little. Q is 2.85783 for ²H, −25.58 for ¹⁷O, 772 for ¹¹⁵In, 107 for ⁷¹Ga and 122 for ⁶⁷Zn, in mb (Pyykkö, Mol. Phys. 116, 1328, 2018), the last good to 8%. The cores are frozen, so their polarisation is left out. The atoms described are any H, any hydroxyl's O, the nearest metal to any H on metal and, where electrons are trapped, the nearby metal or pair of metals whose spheres gain most s electrons in r²SCAN. Beside an H, those must also match the metals that hold the electrons in our DFT code. If that leaves no O or no metal, the most changed one is added, which is that within 4 Å whose 1s level the defect moves most, up or down. In, Ga and Zn count as bonded to O within 2.65, 2.35 and 2.5 Å, and to H within 2.45, 2.2 and 2.25, and H to O within 1.3.", "film's_making": "The film is modelled by 8 cubic, periodic and stoichiometric cells of 168 atoms, with no surface and no hydrogen of their own. A learned potential cooled each from a melt, at 30 K/ps from 1,900 to 700 K, at no pressure. Most compositions were cooled more slowly, but those like this one then tend to crystallise. r²SCAN relaxed the cells to zero pressure, though a cube keeps a shear stress of about 1 GPa, and aged them: it put a vacancy (neutral, and +2) or a proton at each O, or a hydride beside each metal atom, relaxed, undid that and relaxed again, and kept any form that was over 0.04 eV lower with no O–O or metal–metal bond. A wider search can still find lower ones. A sputtered or ALD film isn't made so, and its structure may differ.", "known_errors": "Against PySCF's r²SCAN with all electrons in 11 small molecules, the gradients at In, Ga and Zn were on average 10 to 12% too small with the usual potentials, and 2 to 4% with semicore ones, which free the next s and p shells. With either they were about 4% too small at O, and 3% too large at H. In four cells of amorphous InGaZnO₄, semicore potentials raised In's by 10%, Ga's by 9% and Zn's by 4%. No value here is corrected for that. In five defects' cells with the usual potentials, a cutoff of 600 eV or four k-points moved an element's in r²SCAN by under 1% on average. No larger cell was tried, and no second code has repeated a film.", "lab_check": "Against seven measured couplings of Zn, Ga and O in crystalline oxides and hydroxides, r²SCAN's median miss was 20%, which misses our bar of 15%, LAK's 20% and HSE06's 18%. r²SCAN's were 20 to 26% too small at three Ga, 43% at the one Zn, and up to 17% too large at three O. With semicore potentials, which we tried afterwards, its median miss was 18%. We found none at In or H, or in a film.", "series": "Quadrupole couplings: oxygen vacancies in amorphous In–Zn oxide (In:Zn = 2:1)", "cell": {"name": "cell 1, site 108", "atoms_with_no_defect": "In48 Zn24 O96", "side_Å": 13.05, "film's_density_g/cm³": 6.48}, "charge": "0", "metals_about_the_vacant_site_in_the_perfect_film": "In2Zn2", "atoms_within_4_Å_of_the_defect_or_described_below,_by_their_numbers_in_this_cell,_xyz_in_Å": "the vacant site: 0.00 0.00 0.00; In 45: -0.09 -0.48 -1.61; Zn 66: -1.90 1.09 -0.38; O 93: 1.98 -0.60 -1.00; In 30: 1.97 1.35 -0.24; Zn 69: 0.16 -1.43 2.11; O 160: 1.06 2.22 1.34; O 97: -1.58 2.09 1.36; O 157: -1.54 -2.14 1.56; O 165: -1.29 -2.29 -1.59; O 88: 1.72 -2.23 1.42; O 150: -3.19 -0.29 0.41; Zn 51: -0.34 1.60 2.84; O 164: -1.10 2.83 -1.26; Zn 55: -2.61 -2.05 -0.21; Zn 65: -0.35 3.40 0.48; O 132: -0.36 -0.24 3.48; In 19: 3.42 -1.36 0.40; O 130: -0.20 -0.88 -3.74; O 92: 3.65 0.85 0.91; Zn 56: 0.27 2.85 -2.60; O 143: 2.04 3.00 -1.51", "about_this_form": ["In r²SCAN this form's highest filled level lies 0.3 to 0.7 eV under the conduction edge. "], "nuclei": [{"nucleus": "¹⁷O of atom 93", "is": "the most changed O within 4 Å", "neighbours_(and_how_many_O_each_metal_has)": "In at 2.09 Å (4 O), In at 2.15 Å (6 O), In at 2.16 Å (3 O)", "from_the_defect_Å": 2.3, "in_the_perfect_film": "In at 2.09 Å (5 O), In at 2.12 Å (5 O), In at 2.13 Å (6 O)", "moved_from_there_Å": 0.48, "in_the_perfect_film_in_r²SCAN": {"C_Q_MHz": 3.68, "η": 0.18}, "C_Q_MHz": {"r²SCAN": 5.34, "LAK": 4.93, "HSE06": 5.64}, "η": {"r²SCAN": 0.16, "LAK": 0.14, "HSE06": 0.13}}, {"nucleus": "¹¹⁵In of atom 45", "is": "a metal with a share of the trapped electrons", "neighbours": "O at 2.16, 2.16 and 2.18 Å; nearest metal Zn at 2.70 Å", "from_the_defect_Å": 1.69, "in_the_perfect_film": "O at 2.09, 2.12, 2.13, 2.17 and 2.19 Å; nearest metal Zn at 3.09 Å", "moved_from_there_Å": 1.01, "s_electrons_gained_in_r²SCAN": 0.21, "in_the_perfect_film_in_r²SCAN": {"C_Q_MHz": -244, "η": 0.91}, "C_Q_MHz": {"r²SCAN": 245, "LAK": 251, "HSE06": 258}, "η": {"r²SCAN": 0.87, "LAK": 0.94, "HSE06": 0.92}}], "other_atoms_within_4_Å": {"columns": "the atom (and its neighbours), its distance from the defect in Å, C_Q in MHz in the perfect film in r²SCAN, the same here in r²SCAN, LAK and HSE06, and η here in r²SCAN", "rows": ["Zn 66 (4 O) 2.22 17.0 17.8 17.4 17.3 0.73", "In 30 (4 O, was 5 O) 2.40 -212 257 254 271 0.60", "Zn 69 (3 O, was 4 O) 2.56 -14.3 53.9 54.8 54.4 0.30", "O 160 (In2Zn2) 2.80 -2.14 -2.57 -2.38 -2.73 0.49", "O 97 (InZn3) 2.95 -0.86 -0.82 0.76 -0.99 0.93", "O 157 (In2Zn2) 3.06 2.55 2.44 2.28 2.58 0.34", "O 165 (In2Zn2) 3.07 -1.49 0.87 0.82 -0.82 0.99", "O 88 (In2Zn2) 3.15 1.44 -1.99 -1.85 -2.07 0.71", "O 150 (InZn3) 3.23 -1.54 -1.62 -1.57 -1.72 0.40", "Zn 51 (5 O) 3.28 21.3 17.9 18.4 18.5 0.61", "O 164 (InZn3) 3.28 -2.46 -2.60 -2.51 -2.79 0.55", "Zn 55 (4 O) 3.33 19.2 21.3 21.9 22.0 0.76", "Zn 65 (4 O) 3.45 30.6 32.8 33.2 33.2 0.57", "O 132 (InZn2) 3.51 4.26 5.02 4.72 5.25 0.49", "In 19 (6 O) 3.70 -247 -201 -202 -214 0.41", "O 130 (In4) 3.84 -2.51 -1.23 -1.17 -1.23 0.68", "O 92 (In4) 3.86 3.04 3.54 3.35 3.71 0.17", "Zn 56 (4 O) 3.87 -21.4 21.9 22.4 22.4 0.89", "O 143 (In2Zn2) 3.92 1.73 2.10 2.02 2.13 0.75"]}, "run_times": ["r²SCAN ground state, with core levels and field gradients, in VASP, 2 runs (167 to 168 atoms): 677 to 703 s each on 16 vCPUs (AMD EPYC, Intel Xeon).", "LAK ground state, with core levels and field gradients, in VASP (167 atoms): 1,324 s on 16 vCPUs (AMD EPYC).", "HSE06 ground state, with core levels and field gradients, in VASP (167 atoms): 2,942 s on 16 vCPUs (Intel Xeon)."]}